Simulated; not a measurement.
{"title": "Diffusion of Ti through IrAl, by Ir vacancies", "series": ["Guests in IrAl, on the Ir site", "Ti in intermetallic compounds, on a host atom's site"], "method": "Plane-wave PAW DFT in our DFT code, in a neutral periodic cell of the ideal crystal, of fixed size, at 0 K, with no zero-point energy or spin–orbit coupling. The learned potential PET-OMat-S 1.0 proposed starting structures, and gives none of the values. r²SCAN relaxed them with quicker settings: a 2×2×2 k-mesh, a smearing of 0.2 eV, coarser grids, larger cores for a host's late metals, and plane waves that fade out around 390 eV. r²SCAN's energies are single points at those structures, on a 5×5×5 mesh (interpolated from a coarser one) with that cutoff at 570 eV and a search for lower electronic and magnetic states, and are extrapolated from a smearing of 0.1 eV to none. PBEsol, RPBE and optB86b-vdW gave single points on the coarse mesh, with spin only where r²SCAN has moments and with those structures stretched to each one's own lattice, and take r²SCAN's correction for the mesh.", "search": "The potential found 7 forms and tried 38 paths between them. r²SCAN then made 10 relaxations, screened the saddles that could matter by single points, and made 7 climbing-image elastic bands, from bent starts. No saddle's vibrations were calculated. The search allows one vacancy, within 5.4 Å of the guest, and at most one host atom on a wrong site, so it leaves out clusters of vacancies. This is diffusion through the perfect lattice, while in a real film grain boundaries are often much faster.", "definitions": "The migration barrier is the highest saddle of the lowest path found on which the guest can travel without end, over the defect's lowest form. The pair has to travel as a whole, so the vacancy must also get round the guest, or leave it and come back. A binding energy is positive where the two attract. The activation energies are the highest saddle over the lone guest on its site, with and without the cost of making the vacancy, and hold at low temperature while few guests are paired. But where a vacancy costs less than the binding energy, most guests on these sites are paired in equilibrium, so the one with equilibrium vacancies counts from the pair, and equals the migration barrier. Clusters aren't allowed for. A guest that prefers another sort of site has to pay that difference too. A removed host atom joins its own pure element (face-centred cubic Ir; face-centred cubic Al), so energies for different sites aren't for one equilibrium. A relaxation volume is by how much the defect would swell a free crystal, and directions are on the conventional cell's three axes.", "known_errors": "Against measurements, the main method's activation energies with equilibrium vacancies, taken at a pure element's chemical potential or midway between the two and not at these records' narrower limits, were 51% off on average (2.25 eV, and at worst 101% too high, for Mo in MoSi₂) for 10 cases in TiC, ZrC, NbC, NiAl, MoSi₂, TiSi₂, CoSi₂ and TiN, and 9 were too high. That misses our mark for the values. The other functionals erred alike. The cell's size and the search's limits explain a part. The rest, which wasn't tested, is probably that real samples are off stoichiometry, and diffuse by clusters of defects or along boundaries. So diffusion in a real film may be many decades faster. The barrier wasn't checked apart from the other terms. In tests, a final mesh 1.6 times as dense moved 9 barriers by 0.01 eV on average (0.4% of their size, and 0.03 eV at most), and 21 vacancies' formation energies by 0.03 eV on average (1.4% of their size, and 0.13 eV at most). Cells of twice the size moved 14 barriers by 0.09 eV on average (3.0% of their size, and 0.39 eV at most), and 12 vacancies' formation energies by 0.07 eV on average (2.3% of their size, and 0.29 eV at most). VASP in our DFT code's place moved 7 barriers by 0.01 eV on average (0.3% of their size, and 0.02 eV at most), and 4 vacancies' formation energies by 0.01 eV on average (0.3% of their size, and 0.02 eV at most). The search can miss a lower path or form. Of 53 routes that a test searched again, twice as hard and with other potentials, 4 ended with a saddle or a resting form over 0.1 eV lower, and 2 with one that much higher, by up to 23% of the barrier. Binding energies are less sure in proportion. The denser mesh moved 7 of them by 0.03 eV on average (9% of their size, and 0.06 eV at most), and the larger cells moved 10 by 0.04 eV (10%, and 0.14 eV at most).", "doubts": ["Some of these results are doubtful; see the notes after them."], "host": {"name": "IrAl", "structure": "CsCl type", "space_group": "Pm-3m (221)", "r²SCAN lattice constants, Å": [2.994, 2.994, 2.994], "r²SCAN bulk modulus, GPa": 250, "supercell": "108 sites, at least 12.7 Å from their images", "formation energy, eV per atom": {"r²SCAN": -1.04, "PBEsol": -0.93, "RPBE": -0.92, "optB86b-vdW": -0.93}, "r²SCAN mean Bader charges, e": {"Ir": -2.33, "Al": 2.33}}, "values": {"migration barrier, eV": {"r²SCAN": 5.02, "PBEsol": 4.78, "RPBE": 4.37, "optB86b-vdW": 4.5}, "vacancy's formation energy, eV": {"against pure Ir": {"r²SCAN": 0.61, "PBEsol": 0.62, "RPBE": 0.56, "optB86b-vdW": 0.57}}, "binding energy of the lowest pair, eV": {"r²SCAN": -0.06, "PBEsol": 0.02, "RPBE": 0.01, "optB86b-vdW": 0.01}, "activation energy at a fixed concentration of vacancies, eV": {"r²SCAN": 5.08, "PBEsol": 4.75, "RPBE": 4.36, "optB86b-vdW": 4.48}, "r²SCAN binding energy of a pair 5.19 Å apart, eV": -0.15, "the path's highest hop that moves the guest": {"in which": "an atom of Al moves 2.47 Å and the guest moves 2.45 Å", "its top over the lowest pair, eV": {"r²SCAN": 2.54, "PBEsol": 2.27, "RPBE": 2.17, "optB86b-vdW": 2.28}}, "directions": "That barrier is for travel in all three dimensions.", "agreement": "r²SCAN, PBEsol, RPBE and optB86b-vdW put the migration barrier from 4.37 to 5.02 eV, a spread of 13% of r²SCAN's value."}, "rates": {"about": "Each is log₁₀ of a rate in s⁻¹, as ν exp(−E/kT) with that functional's energy. ν is 3.7 THz, the frequency in a sine-shaped well of the limiting hop's r²SCAN height, length and mass. That leaves out the entropy and the number of equivalent hops, which can add two or more decades, and an error of 0.1 eV is 0.75 decades at 400 °C.", "one pair's passages over the highest saddle": {"100 °C": {"r²SCAN": -55.2, "PBEsol": -51.9, "RPBE": -46.5, "optB86b-vdW": -48.2}, "400 °C": {"r²SCAN": -25.0, "PBEsol": -23.2, "RPBE": -20.2, "optB86b-vdW": -21.1}, "800 °C": {"r²SCAN": -11.0, "PBEsol": -9.9, "RPBE": -8.0, "optB86b-vdW": -8.6}}}, "the lowest form, in r²SCAN": {"form": "The guest is on a site of Ir, 0.05 Å from its centre. Empty site: Ir (4.2 Å from the guest).", "guest's nearest atoms' distances, Å": {"Al": [2.63, 2.63, 2.63, 2.63, 2.64, 2.65, 2.65, 2.65], "Ir": [2.96, 2.96, 2.99, 2.99, 3.02, 3.03]}, "guest's Bader charge, e": 0.92, "guest's Bader volume, Å³": 10.8, "guest's moment, μB": 1.39, "relaxation volume, Å³": -1.6, "atoms around the guest (x y z from it, Å)": "Al -1.55 -1.52 1.48; Al -1.55 1.52 1.48; Al 1.48 1.52 -1.54; Al 1.49 -1.52 -1.54; Al 1.57 1.43 1.57; Al 1.57 -1.43 1.57; Al -1.54 -1.51 -1.54; Al -1.54 1.51 -1.54; Ir 2.96 0.00 -0.06; Ir -0.07 0.00 2.96; Ir -0.03 2.99 -0.03; Ir -0.03 -2.99 -0.03; Ir -0.04 0.00 -3.02; Ir -3.03 0.00 -0.04"}, "the highest saddle, in r²SCAN": {"on a hop in which": "an atom of Ir moves 3.06 Å", "that atom's nearest atoms' distances, Å": {"Al": [2.22, 2.23, 2.51, 2.53], "Ti": [2.64], "Ir": [2.87]}, "guest's nearest atoms' distances, Å": {"Al": [2.62, 2.62, 2.65, 2.65, 2.72, 2.72, 2.75, 2.75], "Ir": [2.64, 2.83, 3.05, 3.06, 3.07, 3.1]}, "guest's Bader charge, e": 0.96, "guest's Bader volume, Å³": 11.0, "guest's moment, μB": 1.02, "relaxation volume, Å³": 8.1, "atoms around the guest (x y z from it, Å)": "Al -1.58 -1.47 1.48; Al -1.57 1.47 1.48; Ir 1.34 -0.02 2.28; Al 1.38 1.54 -1.65; Al 1.38 -1.54 -1.66; Al 1.43 -1.97 1.21; Al 1.43 1.95 1.24; Al -1.64 1.50 -1.63; Al -1.64 -1.49 -1.63; Ir 2.82 0.00 -0.18; Ir -0.19 3.04 -0.18; Ir -0.19 -3.04 -0.18; Ir -3.06 0.00 -0.10; Ir -0.14 0.00 -3.09"}, "path": {"about": "Energies here are r²SCAN's with the quicker settings, over form A, which is the lowest with the final ones. These hops can be repeated without end, and each round advances the guest by 2.99 Å along [1 0 0] on average.", "forms": {"A": {"energy, eV": 0.0, "form": "The guest is on a site of Ir, 0.05 Å from its centre. Empty site: Ir (4.2 Å from the guest)."}, "B": {"energy, eV": 1.22, "form": "The guest is on a site of Ir, 0.11 Å from its centre. Empty site: Ir (3.1 Å from the guest)."}, "C": {"energy, eV": 0.55, "form": "The guest is on a site of Al, 0.11 Å from its centre. Empty or shared site: Ir (2.5 Å from the guest). An atom of Al (2.7 Å from the guest) stands on a site of Ir."}}, "hops": [{"from": "A", "to": "B", "in which": "an atom of Ir moves 3.06 Å", "top, eV": 5.02}, {"from": "B", "to": "A", "in which": "an atom of Ir moves 3.06 Å", "top, eV": 5.02}, {"from": "A", "to": "C", "in which": "an atom of Al moves 2.47 Å and the guest moves 2.45 Å", "top, eV": 2.49}, {"from": "C", "to": "C", "in which": "an atom of Al moves 2.41 Å and an atom of Al moves 2.41 Å", "top, eV": 1.95}, {"from": "C", "to": "A", "in which": "an atom of Al moves 2.47 Å and the guest moves 2.45 Å", "top, eV": 2.49}]}, "notes_on_the_results": {"doubts": ["In r²SCAN this ideal crystal would gain by forming vacancies at any chemical potentials, so a real one probably differs from it, and nothing is given for an equilibrium.", "A host atom's hop limits the path, and atoms can take wrong sites well under its top. Cycles with two host atoms on wrong sites weren't tried, so the barrier is an upper bound."]}, "run_times": ["r²SCAN relaxation of the perfect supercell, in our DFT code (108 atoms): 48 s on 16 vCPUs (AMD EPYC).", "r²SCAN single points at the full cutoff, on the fine mesh with a search for lower electronic states, and on the coarse mesh, in our DFT code, 8 runs (107 to 108 atoms): 32 to 46 s each on one H100.", "single points in PBEsol, RPBE, optB86b-vdW, in our DFT code, 4 runs (107 to 108 atoms): 11 to 125 s each on one H100.", "relaxations of a reference crystal or molecule in each functional, in our DFT code, 8 runs (1 to 2 atoms): 6 to 19 s each on 8 vCPUs (AMD EPYC).", "a search for forms and paths with the learned potential PET-OMat-S 1.0, which only proposes structures (107 atoms): 305 s on 8 vCPUs (AMD EPYC).", "a stretch of the search for the lowest path, which is many r²SCAN relaxations and elastic bands, in our DFT code (107 atoms): 329 s on one H100.", "a search for single sites' forms with the learned potential PET-OMat-S 1.0, which only proposes structures, 2 runs (107 to 108 atoms): 49 to 259 s each on 4 vCPUs (AMD EPYC, Intel Xeon).", "r²SCAN relaxations of one site, in our DFT code, 2 runs (107 to 108 atoms): 35 to 182 s each on 8 vCPUs (AMD EPYC, AMD EPYC 9755)."]}